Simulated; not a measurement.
{"formula": "Ca3Mn3N5", "space_group": "P-1", "property": "orbital make-up of the electronic states", "method": {"name": "r²SCAN, with Löwdin's projections of the states", "program": "our DFT code", "known_error": "In our tests on 61 crystals, our DFT code and VASP agreed within 0.05 eV on a centre and 1 point on a share nine times in ten, but another choice of orbitals often changes a share by 10 to 60% of itself, and typically moves a centre by 0.1 eV, or by 0.3 for an early metal's d and 0.7 for a metal's p."}, "notes": ["Our DFT code projects the states on free atoms' orbitals, made orthogonal by Löwdin's method, and our own script averages over energy, so counts and shares are approximate.", "A shell's centre is the mean energy of the middle 80% of its filled states, over all its element's atoms, and its marks are the means around their 10% and 90% points. Its count includes its share of the bonds, so a formally empty shell has one too.", "What a shell has below the lowest energy that is counted, as in the 2s bands of N, O and F, is left out, so its count can be short.", "Energies are from the valence-band top, and states are counted down to −12 eV. A shell may have gaps between its marks, so its centre is a mean and needn't be a level. Weight in a distant band can pull a mark far out, and the centre too.", "The shares of the highest filled and the lowest empty state are means over any states that are degenerate with them. Those within 0.3 eV can differ, since a flatter band nearby can outweigh that state.", "The rest of the states lies in shells that aren't named, such as most elements' outer s, or in no orbital, as between the atoms. Most metals' empty p shells aren't projected on, so their neighbours' counts and shares take in part of that weight.", "The empty d shell of Ca is projected on for the shares, and not for the counts.", "The d shell of Ca is wide enough to take in part of the neighbours' states, so its weight in the filled states can be too high.", "The remaining notes are on the crystal's structure and ground state.", "r²SCAN can choose the wrong magnetic order, or give one to a crystal that really has none."], "caution": "The crystal's structure or ground state is in some doubt; see the notes after the results.", "values": {"filled_shells": {"Mn 3d": {"electrons_per_atom": 5.3, "centre_eV": -3.12, "lower_mark_eV": -5.6, "upper_mark_eV": -0.7}, "N 2p": {"electrons_per_atom": 4.5, "centre_eV": -4.0, "lower_mark_eV": -5.7, "upper_mark_eV": -1.4}}, "shares_within_0.3_eV_of_the_valence_band_top_percent": {"Mn 3d": 53, "N 2p": 33, "Ca 3d": 8, "the rest": 6}, "shares_within_0.3_eV_of_the_conduction_band_bottom_percent": {"Mn 3d": 55, "N 2p": 27, "Ca 3d": 12, "the rest": 6}, "shares_of_the_highest_filled_state_percent": {"Mn 3d": 51, "N 2p": 36, "Ca 3d": 7, "the rest": 6}, "shares_of_the_lowest_empty_state_percent": {"Mn 3d": 57, "N 2p": 26, "Ca 3d": 10, "the rest": 6}}, "structure": {"cell": {"a": 5.728, "b": 6.802, "c": 8.322, "alpha": 106.87, "beta": 106.35, "gamma": 93.78}, "sites": [["Ca", "2i", 0.1457, 0.1793, 0.2002], ["Ca", "2i", 0.1651, 0.3735, 0.8798], ["Ca", "2i", 0.3047, 0.9062, 0.5935], ["Mn", "2i", 0.2042, 0.4521, 0.5691], ["Mn", "2i", 0.3839, 0.6374, 0.2783], ["Mn", "2i", 0.4022, 0.8206, 0.9699], ["N", "2i", 0.1085, 0.553, 0.373], ["N", "2i", 0.2085, 0.7251, 0.0734], ["N", "2i", 0.279, 0.0278, 0.8917], ["N", "2i", 0.3371, 0.2019, 0.5029], ["N", "2i", 0.4488, 0.6075, 0.7992]], "relaxed_in": "r²SCAN", "starting_structure": "a calculated one from the Materials Project"}, "ground_state": {"method": "r²SCAN", "program": "our DFT code", "energy_above_hull_meV_per_atom": 47, "magnetic_order": "antiferromagnetic"}, "notes_on_the_results": {"notes": ["The remaining notes are on the crystal's structure and ground state.", "Calculated moments can open a gap as narrow as this crystal's in one that is really a metal, as r²SCAN's do in TaSe₂, though a real gap may also be wider."]}, "run_times": {"this_property": ["Our DFT code, r²SCAN single point with density of states, 2 runs (44 atoms, 4×4×4 k-mesh, 384-point k-mesh for the density of states, spin-polarised): 6.0 to 6.9 min each on 16 vCPUs (AMD EPYC).", "Of these, the runs added for the analysis of the shells (methods run: r²SCAN) used 96 vCPU-minutes.", "Of these, the runs added for the analysis of the band edges (methods run: r²SCAN) used 1.8 vCPU-hours.", "A calculation may also rest on runs that weren't added for it."]}}